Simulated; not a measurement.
{"formula": "Fe3RhN", "space_group": "Pm-3m", "property": "surface energy and work function", "of": {"face": "(1 1 1)", "terminations": ["N, with Fe3Rh at 1.11 Å beneath it as cut", "Fe3Rh, with N at 1.11 Å beneath it as cut"]}, "method": {"name": "r²SCAN on a slab", "program": "dft", "known_error": "In our r²SCAN tests on four faces of Fe and Ni, work functions were 0.25 to 1.0 eV too low, and Fe's mean surface energy matched measurement; other magnets' are untested."}, "notes": ["The slab was started in the crystal's magnetic order, and no other was tried at the face.", "The surface stress is rough: in our test on one face of a metal, it went from 0.8 to 1.9 N/m with the mesh and the thickness.", "The moments are sizes, for each element's outermost atoms, however deep those lie. Each is within a sphere whose radius is about 0.4 of its atom's shortest bond, so a change in that bond at the face changes the value by that alone.", "The cut breaks 23.5 Fe–Fe (2.71 Å), 23.5 Fe–Rh (2.71 Å) and 11.8 Fe–N (1.92 Å) bonds per nm², for the two new faces together.", "The slab's two sides differ, so its energy and stress are their means, and any pair of numbers is in the order of the terminations.", "The slab is bare and stoichiometric. A learned potential (PET-OMat) chose its cut and starting positions, from which r²SCAN relaxed it, with its middle held. A reconstruction may have been missed, and no other thickness was tried.", "The remaining notes are on the crystal's structure and ground state.", "r²SCAN can give a metal moments that are too large, or that the real one lacks, and can choose the wrong order."], "caution": "The crystal's structure or ground state is in some doubt; see the notes after the results.", "values": {"mean_surface_energy_J_per_m2": 2.11, "work_function_eV": [5.66, 4.71], "mean_tensile_surface_stress_averaged_over_directions_N_per_m": 2.5, "outer_atoms_move_out_from_slab_middle_A": [{"N": -0.07}, {"Fe": 0.0, "Rh": -0.09}], "moment_within_spheres_of_topmost_atoms_μB": [{"Fe": 2.73, "Rh": 1.1}, {"Fe": 2.97, "Rh": 1.07}], "their_moment_within_spheres_in_the_crystal_μB": [{"Fe": 2.74, "Rh": 1.01}, {"Fe": 2.74, "Rh": 1.01}]}, "structure": {"cell": {"a": 3.837}, "sites": [["Fe", "3c", 0, 0.5, 0.5], ["Rh", "1a", 0, 0, 0], ["N", "1b", 0.5, 0.5, 0.5]], "relaxed_in": "r²SCAN", "starting_structure": "a calculated one from the Materials Project", "slab": {"atoms": 25, "thickness_A": 11.1, "surface_cell": {"a": 5.43, "b": 5.43, "gamma": 60.0}}}, "ground_state": {"method": "r²SCAN", "program": "dft", "energy_above_hull_meV_per_atom": 42, "magnetic_order": "ferromagnetic"}, "notes_on_the_results": {"notes": ["Another cut of this face gives 2.09 J/m².", "The remaining notes are on the crystal's structure and ground state.", "The ground state leaves out spin–orbit coupling, which is strong on Rh, and can change or remove the moments, and with them the order and any gap."]}, "run_times": {"this_property": ["The learned potential PET-OMat, first guess at the structure, which DFT may not use (5 atoms): 12 s on 4 vCPUs (AMD EPYC).", "The learned potential PET-OMat, screening and relaxations of candidate slabs, 3 runs (at most 96 atoms): from 28 s (1 face) to 1.9 min (7 faces) on 16 vCPUs (AMD EPYC), summing to 3.0 min.", "r²SCAN relaxation in a fixed cell, 6 runs (spin-polarised, cell with vacuum): from 29 s (15 atoms, 100 k-points, 5 steps) to 4.5 min (50 atoms, 28 k-points, 8 steps) on 16 vCPUs (AMD EPYC), summing to 12 min.", "r²SCAN single point, 9 runs (spin-polarised): from 22 s (15 atoms, 225 k-points, cell with vacuum) to 3.1 min (50 atoms, 60 k-points, cell with vacuum) on 16 vCPUs (AMD EPYC), summing to 12 min.", "r²SCAN single point, 3 runs (5 atoms, spin-polarised): from 31 s (3,825 k-points) to 84 s (3,600 k-points) on 4 vCPUs (AMD EPYC), summing to 2.4 min.", "Together these used 7.4 vCPU-hours.", "These runs were for 6 cuts of its faces together."]}}